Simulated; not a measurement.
{"formula": "K4MgW3O12", "space_group": "P-1", "property": "orbital make-up of the electronic states", "method": {"name": "r²SCAN, with Löwdin's projections of the states", "program": "our DFT code", "known_error": "In our tests on 61 crystals, our DFT code and VASP agreed within 0.05 eV on a centre and 1 point on a share nine times in ten, but another choice of orbitals often changes a share by 10 to 60% of itself, and typically moves a centre by 0.1 eV, or by 0.3 for an early metal's d and 0.7 for a metal's p."}, "notes": ["Our DFT code projects the states on free atoms' orbitals, made orthogonal by Löwdin's method, and our own script averages over energy, so counts and shares are approximate.", "A shell's centre is the mean energy of the middle 80% of its filled states, over all its element's atoms, and its marks are the means around their 10% and 90% points. Its count includes its share of the bonds, so a formally empty shell has one too.", "What a shell has below the lowest energy that is counted, as in the 2s bands of N, O and F, is left out, so its count can be short.", "Energies are from the valence-band top, and states are counted down to −12 eV, or −17 for K 3p. A shell may have gaps between its marks, so its centre is a mean and needn't be a level. Weight in a distant band can pull a mark far out, and the centre too.", "The shares of the highest filled and the lowest empty state are means over any states that are degenerate with them. Those within 0.3 eV can differ, since a flatter band nearby can outweigh that state.", "The rest of the states lies in shells that aren't named, such as most elements' outer s, or in no orbital, as between the atoms. At the lowest empty state it is so large that the named shells are a poor description. Most metals' empty p shells aren't projected on, so their neighbours' counts and shares take in part of that weight.", "These states are calculated without spin–orbit coupling, which would split W 5d.", "The remaining notes are on the crystal's structure and ground state.", "In a wide-gap oxide of Ti, V, Nb, Ta, Mo or W, the gap in r²SCAN is typically 0 to 15% below the measured edge of absorption, by our tests."], "values": {"filled_shells": {"K 3p": {"electrons_per_atom": 6.0, "centre_eV": -10.74, "lower_mark_eV": -11.1, "upper_mark_eV": -10.3}, "W 5d": {"electrons_per_atom": 3.2, "centre_eV": -3.1, "lower_mark_eV": -3.8, "upper_mark_eV": -2.6}, "O 2p": {"electrons_per_atom": 4.9, "centre_eV": -1.56, "lower_mark_eV": -3.4, "upper_mark_eV": -0.2}}, "shares_within_0.3_eV_of_the_valence_band_top_percent": {"O 2p": 98, "the rest": 2}, "shares_within_0.3_eV_of_the_conduction_band_bottom_percent": {"W 5d": 56, "O 2p": 32, "the rest": 13}, "shares_of_the_highest_filled_state_percent": {"O 2p": 98, "the rest": 2}, "shares_of_the_lowest_empty_state_percent": {"W 5d": 13, "O 2p": 7, "the rest": 79}}, "structure": {"cell": {"a": 7.791, "b": 9.92, "c": 9.964, "alpha": 93.2, "beta": 106.26, "gamma": 105.86}, "sites": [["K", "1a", 0, 0, 0], ["K", "1d", 0.5, 0, 0], ["K", "2i", 0.1422, 0.5635, 0.8843], ["K", "2i", 0.2451, 0.5269, 0.4717], ["K", "2i", 0.2817, 0.2401, 0.7774], ["Mg", "2i", 0.3395, 0.1222, 0.4512], ["W", "2i", 0.1162, 0.8516, 0.6088], ["W", "2i", 0.2616, 0.8151, 0.2554], ["W", "2i", 0.3809, 0.3585, 0.1906], ["O", "2i", 0.0543, 0.6973, 0.272], ["O", "2i", 0.1123, 0.1472, 0.4956], ["O", "2i", 0.1045, 0.6739, 0.6296], ["O", "2i", 0.1764, 0.9494, 0.7778], ["O", "2i", 0.2041, 0.4422, 0.1411], ["O", "2i", 0.2571, 0.9954, 0.268], ["O", "2i", 0.2672, 0.7825, 0.0814], ["O", "2i", 0.2965, 0.9237, 0.5294], ["O", "2i", 0.3404, 0.2171, 0.0563], ["O", "2i", 0.387, 0.3017, 0.3603], ["O", "2i", 0.4001, 0.5137, 0.7854], ["O", "2i", 0.4659, 0.7807, 0.3676]], "relaxed_in": "r²SCAN", "starting_structure": "a measured one from the Crystallography Open Database"}, "ground_state": {"method": "r²SCAN", "program": "our DFT code", "energy_above_hull_meV_per_atom": 4, "magnetic_order": "none"}, "notes_on_the_results": {"notes": ["The highest energy at which K 3p holds most of the states is −10.23 eV, and the next band begins 5.85 eV above that."]}, "run_times": {"this_property": ["Our DFT code, r²SCAN single point with density of states (40 atoms, 36 k-points, 288-point k-mesh for the density of states): 2.9 min on 16 vCPUs (AMD EPYC)."]}}